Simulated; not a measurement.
{"material": "La₀.₅Y₀.₅ScO₃/Ba₀.₅Ca₀.₅TiO₃ on La₀.₅Y₀.₅ScO₃(001)", "family": "junctions of perovskite oxides", "design": {"substrate": "La0.5Y0.5ScO3", "face": "001", "first": "La0.5Y0.5ScO3", "second": "Ba0.5Ca0.5TiO3"}, "junction": "La₀.₅Y₀.₅ScO₃/Ba₀.₅Ca₀.₅TiO₃ on La₀.₅Y₀.₅ScO₃(001)", "structure": "perovskite", "substrate": "La₀.₅Y₀.₅ScO₃", "face": "(001)", "method": {"program": "dft", "version": "0.2.0 for most permittivities and relaxations of superlattices", "settings": "PAW at 520 eV. Each layer is relaxed in r²SCAN as a strained bulk crystal. Its band edges are those of a dielectric-dependent hybrid, which is PBE0 with its share of exact exchange set once to the inverse of the layer's electronic permittivity in r²SCAN. r²SCAN adds the shifts from a finer k-mesh and from spin–orbit coupling. The potentials at the atoms of an r²SCAN superlattice line up the two layers, whose middles are held while the interfaces relax, and the barriers are the mean of its two interfaces'."}, "check_against_measurements": {"summary": "The barrier for holes was compared with five measured junctions (Schafranek et al., 2011; Treske et al., 2015; Baniecki et al., 2017; Kim et al., 2019; Hoffmann et al., 2026), which are too few for a verdict. Two of the five are photoemission values that their authors think 0.3 and 0.4 eV too small, and two more junctions were left out since laboratories disagree. Its mean error was 0.58 eV in a value, more than the measured values' mean size of 0.34 eV, and 0.43 eV in a change between two junctions, which beats predicting no change (0.73 eV) only through one of the five. Two barriers calculated as 1.1 eV were measured as 0.16 and 0.30 eV, and one calculated as −0.54 eV as 0.15 eV. HSE06, which hadn't been chosen beforehand, did better on the same five, with 0.37 eV in a value and 0.16 eV in a change. The barrier for electrons did worse than predicting no change, with a mean error of 1.2 eV on six junctions, whose values were derived from valence offsets and gaps, or from tunnelling fits that their authors call underestimates (Kim et al., 2017 and 2019; Cho et al., 2021). Alloys and the gaps are unchecked.", "properties": {"barrier for holes": {"bar": "missed, with too few cases, an error in a change of 0.43 eV, against a bar of 0.35 and 0.73 for predicting no change, and an error in a value of 0.58 eV, against a bar of 0.17", "least_change_taken_as_resolved": "0.75 eV"}}, "failed": {"barrier for electrons": "an error in a change of 0.83 eV, against a bar of 0.13 and 0.27 for predicting no change"}}, "warnings": "An alloy is one small ordered cell, the interfaces are undoped, and the atoms don't vibrate. Whether a layer could be grown, or would relax its strain, separate or take another structure, is untested. Each bulk layer keeps a centre of inversion, so a ferroelectric is calculated unpolarised. The superlattice's free planes can polarise. In five junctions with a titanate, barring their moves in the plane changed the r²SCAN line-up by up to 0.05 eV. Relaxed in the DFT code's r²SCAN, eleven alloys' lattice constants lay from 0.1% below to 0.8% above the interpolated ones, so an alloy's strains can be out by that much. Two B cations in equal amounts are in rock-salt order, whose gap may be far from a random alloy's. The layers share an AO plane at one interface and a BO₂ plane at the other, and the barriers are the mean of the two. Those planes leave no charge even where the cations' valences differ, so any electron gas is left out.", "definitions": "The barrier for electrons is the second layer's conduction edge less the first's, and that for holes is the first's valence edge less the second's. Of the four methods, the last is the result, and the only one that the check against measurements speaks of. The substrate only sets the lattice in the plane. Strain is positive under tension, against a lattice that in an alloy is interpolated linearly between calculated ones.", "barriers_from_the_first_layer_into_the_second_eV": {"r²SCAN": {"electrons": -2.378, "holes": 0.025}, "HSE06": {"electrons": -2.585, "holes": 0.003}, "dielectric-dependent hybrid": {"electrons": -2.744, "holes": -0.284}, "that hybrid with spin–orbit coupling": {"electrons": -2.752, "holes": -0.269}}, "calculated_alignment": "straddling (type I)", "layers": [{"material": "La₀.₅Y₀.₅ScO₃", "is_an_ordered_model_of_an_alloy": true, "strains_along_the_cell_vectors_in_the_plane_percent": [0.0, 0.0], "principal_strains_in_the_plane_percent": [0.0, 0.0], "strain_along_the_growth_percent": 0.28, "mean_bonds_A": {"Sc–O": 2.104}, "mean_B_O_B_angles_degrees": {"in the plane": 145.0, "across the plane": 142.2}, "electronic_permittivity_r2scan": 4.5, "share_of_exact_exchange": 0.222, "orbitals_of_the_edges_r2scan": {"valence": {"O 2p": 0.952, "La 5p": 0.012, "La 5d": 0.012, "Y 4d": 0.015}, "conduction": {"O 2p": 0.038, "Sc 3d": 0.688, "La 5d": 0.098, "La 4f": 0.153, "Y 4d": 0.023}}, "gap_eV": {"r²SCAN": 4.562, "HSE06": 5.861, "dielectric-dependent hybrid": 6.325, "that hybrid with spin–orbit coupling": 6.313}, "structure_before_relaxing_A": {"symbols": ["O", "O", "O", "O", "O", "O", "O", "O", "O", "O", "O", "O", "Sc", "Sc", "Sc", "Sc", "La", "Y", "La", "Y"], "cell": [[5.653, 0.0, 0.0], [0.0, 5.653, 0.0], [0.0, 0.0, 7.995]], "positions": [[1.271925, 1.554575, -0.199864], [4.098425, 1.271925, 0.199864], [1.554575, 4.381075, -0.199864], [4.381075, 4.098425, 0.199864], [0.282666, 0.0, 1.99875], [2.543834, 2.8265, 1.99875], [1.271925, 1.554575, 4.197364], [4.098425, 1.271925, 3.797636], [1.554575, 4.381075, 4.197364], [4.381075, 4.098425, 3.797636], [-0.282666, 0.0, 5.99625], [3.109166, 2.8265, 5.99625], [0.0, 0.0, 0.0], [2.8265, 2.8265, 0.0], [0.0, 0.0, 3.9975], [2.8265, 2.8265, 3.9975], [2.8265, 0.0, 1.99875], [0.0, 2.8265, 1.99875], [2.8265, 0.0, 5.99625], [0.0, 2.8265, 5.99625]]}, "structure_after_relaxing_A": {"symbols": ["O", "O", "O", "O", "O", "O", "O", "O", "O", "O", "O", "O", "Sc", "Sc", "Sc", "Sc", "La", "Y", "La", "Y"], "cell": [[5.653, 0.0, 0.0], [0.0, 5.653, 0.0], [0.0, 0.0, 8.017185]], "positions": [[1.106468, 1.728675, 7.497198], [3.967529, 1.140489, 0.43482], [1.685471, 4.512511, 7.582365], [4.546532, 3.924325, 0.519987], [0.558162, 0.320063, 2.004296], [2.11517, 2.987919, 2.004296], [1.106468, 1.728675, 4.52858], [3.967529, 1.140489, 3.573772], [1.685471, 4.512511, 4.443413], [4.546532, 3.924325, 3.488605], [5.094838, -0.320063, 6.012889], [3.53783, 2.665081, 6.012889], [-0.0, -0.0, 0.0], [2.8265, 2.8265, 0.0], [-0.0, -0.0, 4.008592], [2.8265, 2.8265, 4.008592], [2.876827, -0.260937, 2.004296], [-0.089984, 2.540312, 2.004296], [2.776173, 0.260937, 6.012889], [0.089984, 3.112688, 6.012889]]}}, {"material": "Ba₀.₅Ca₀.₅TiO₃", "is_an_ordered_model_of_an_alloy": true, "strains_along_the_cell_vectors_in_the_plane_percent": [2.32, 2.32], "principal_strains_in_the_plane_percent": [2.32, 2.32], "strain_along_the_growth_percent": -0.98, "mean_bonds_A": {"Ti–O": 1.982}, "mean_B_O_B_angles_degrees": {"in the plane": 174.8, "across the plane": 170.1}, "electronic_permittivity_r2scan": 5.88, "share_of_exact_exchange": 0.17, "orbitals_of_the_edges_r2scan": {"valence": {"O 2p": 0.996}, "conduction": {"O 2p": 0.01, "Ti 3d": 0.988}}, "gap_eV": {"r²SCAN": 2.209, "HSE06": 3.279, "dielectric-dependent hybrid": 3.297, "that hybrid with spin–orbit coupling": 3.293}, "structure_before_relaxing_A": {"symbols": ["O", "O", "O", "O", "O", "O", "O", "O", "O", "O", "O", "O", "Ti", "Ti", "Ti", "Ti", "Ba", "Ca", "Ba", "Ca"], "cell": [[5.653, 0.0, 0.0], [0.0, 5.653, 0.0], [0.0, 0.0, 7.706369]], "positions": [[1.271925, 1.554575, -0.192672], [4.098425, 1.271925, 0.192672], [1.554575, 4.381075, -0.192672], [4.381075, 4.098425, 0.192672], [0.282631, 0.0, 1.926592], [2.543869, 2.8265, 1.926592], [1.271925, 1.554575, 4.045857], [4.098425, 1.271925, 3.660512], [1.554575, 4.381075, 4.045857], [4.381075, 4.098425, 3.660512], [-0.282631, 0.0, 5.779777], [3.109131, 2.8265, 5.779777], [0.0, 0.0, 0.0], [2.8265, 2.8265, 0.0], [0.0, 0.0, 3.853185], [2.8265, 2.8265, 3.853185], [2.8265, 0.0, 1.926592], [0.0, 2.8265, 1.926592], [2.8265, 0.0, 5.779777], [0.0, 2.8265, 5.779777]]}, "structure_after_relaxing_A": {"symbols": ["O", "O", "O", "O", "O", "O", "O", "O", "O", "O", "O", "O", "Ti", "Ti", "Ti", "Ti", "Ba", "Ca", "Ba", "Ca"], "cell": [[5.653, 0.0, 0.0], [0.0, 5.653, 0.0], [0.0, 0.0, 7.736545]], "positions": [[1.354818, 1.471761, 7.599291], [4.255209, 1.428766, 0.002362], [1.397791, 4.224234, 7.734183], [4.298182, 4.181239, 0.137254], [0.079468, 0.146031, 1.934136], [2.676555, 2.749471, 1.934136], [1.354818, 1.471761, 4.005527], [4.255209, 1.428766, 3.86591], [1.397791, 4.224234, 3.870635], [4.298182, 4.181239, 3.731018], [5.573532, -0.146031, 5.802409], [2.976445, 2.903529, 5.802409], [-0.0, -0.0, 0.0], [2.8265, 2.8265, 0.0], [-0.0, -0.0, 3.868273], [2.8265, 2.8265, 3.868273], [2.834476, -0.008253, 1.934136], [0.058653, 2.76694, 1.934136], [2.818524, 0.008253, 5.802409], [-0.058653, 2.88606, 5.802409]]}}], "superlattice": {"thicknesses_A": {"Ba₀.₅Ca₀.₅TiO₃": 21.3, "La₀.₅Y₀.₅ScO₃": 26.1}, "atoms_held": [1, 3, 6, 8, 11, 14, 17, 20, 23, 26, 29, 31, 34, 36, 39, 42, 45, 48, 51, 53, 56, 59, 63, 66, 70, 73, 76, 79, 82, 85, 89, 92, 95, 98, 102, 105, 108, 111, 115, 118], "structure_before_relaxing_A": {"symbols": ["O", "O", "O", "O", "O", "O", "O", "O", "O", "O", "O", "O", "O", "O", "O", "O", "O", "O", "O", "O", "O", "O", "O", "O", "O", "O", "O", "O", "O", "O", "O", "O", "O", "Ti", "Ti", "Ti", "Ti", "Ti", "Ti", "Ti", "Ti", "Ti", "Ti", "Ti", "Ba", "Ba", "Ba", "Ca", "Ca", "Ca", "Ba", "Ba", "Ca", "Ca", "Ca", "O", "O", "O", "O", "O", "O", "O", "O", "O", "O", "O", "O", "O", "O", "O", "O", "O", "O", "O", "O", "O", "O", "O", "O", "O", "O", "O", "O", "O", "O", "O", "O", "O", "O", "O", "O", "O", "O", "O", "Sc", "Sc", "Sc", "Sc", "Sc", "Sc", "Sc", "Sc", "Sc", "Sc", "Sc", "Sc", "Sc", "La", "La", "La", "Y", "Y", "Y", "La", "La", "La", "La", "Y", "Y", "Y"], "cell": [[5.653, 0.0, 0.0], [0.0, 5.653, 0.0], [0.0, 0.0, 47.33135]], "positions": [[1.354818, 1.471761, 47.194096], [1.354818, 1.471761, 7.599291], [1.354818, 1.471761, 15.335836], [4.255209, 1.428766, 7.738907], [4.255209, 1.428766, 15.475452], [1.397791, 4.224234, 47.328988], [1.397791, 4.224234, 7.734183], [1.397791, 4.224234, 15.470728], [4.298182, 4.181239, 7.873799], [4.298182, 4.181239, 15.610344], [0.079468, 0.146031, 1.934136], [0.079468, 0.146031, 9.670681], [0.079468, 0.146031, 17.407226], [2.676555, 2.749471, 1.934136], [2.676555, 2.749471, 9.670681], [2.676555, 2.749471, 17.407226], [1.354818, 1.471761, 4.005527], [1.354818, 1.471761, 11.742072], [1.354818, 1.471761, 19.478617], [4.255209, 1.428766, 3.86591], [4.255209, 1.428766, 11.602455], [4.255209, 1.428766, 19.339], [1.397791, 4.224234, 3.870635], [1.397791, 4.224234, 11.60718], [1.397791, 4.224234, 19.343725], [4.298182, 4.181239, 3.731018], [4.298182, 4.181239, 11.467563], [4.298182, 4.181239, 19.204108], [5.573532, 5.506969, 5.802409], [5.573532, 5.506969, 13.538954], [2.976445, 2.903529, 5.802409], [2.976445, 2.903529, 13.538954], [2.976445, 2.903529, 21.275499], [-0.0, -0.0, -0.0], [-0.0, -0.0, 7.736545], [-0.0, -0.0, 15.47309], [2.8265, 2.8265, 7.736545], [2.8265, 2.8265, 15.47309], [-0.0, -0.0, 3.868273], [-0.0, -0.0, 11.604818], [-0.0, -0.0, 19.341363], [2.8265, 2.8265, 3.868273], [2.8265, 2.8265, 11.604818], [2.8265, 2.8265, 19.341363], [2.834476, 5.644747, 1.934136], [2.834476, 5.644747, 9.670681], [2.834476, 5.644747, 17.407226], [0.058653, 2.76694, 1.934136], [0.058653, 2.76694, 9.670681], [0.058653, 2.76694, 17.407226], [2.818524, 0.008253, 5.802409], [2.818524, 0.008253, 13.538954], [5.594347, 2.88606, 5.802409], [5.594347, 2.88606, 13.538954], [5.594347, 2.88606, 21.275499], [1.106468, 1.728675, 22.759808], [1.106468, 1.728675, 30.776993], [1.106468, 1.728675, 38.794178], [3.967529, 1.140489, 23.714615], [3.967529, 1.140489, 31.7318], [3.967529, 1.140489, 39.748985], [3.967529, 1.140489, 0.43482], [1.685471, 4.512511, 22.844975], [1.685471, 4.512511, 30.86216], [1.685471, 4.512511, 38.879345], [4.546532, 3.924325, 23.799782], [4.546532, 3.924325, 31.816967], [4.546532, 3.924325, 39.834152], [4.546532, 3.924325, 0.519987], [0.558162, 0.320063, 25.284091], [0.558162, 0.320063, 33.301276], [0.558162, 0.320063, 41.318461], [2.11517, 2.987919, 25.284091], [2.11517, 2.987919, 33.301276], [2.11517, 2.987919, 41.318461], [1.106468, 1.728675, 27.808375], [1.106468, 1.728675, 35.82556], [1.106468, 1.728675, 43.842745], [3.967529, 1.140489, 26.853567], [3.967529, 1.140489, 34.870752], [3.967529, 1.140489, 42.887937], [1.685471, 4.512511, 27.723208], [1.685471, 4.512511, 35.740393], [1.685471, 4.512511, 43.757578], [4.546532, 3.924325, 26.7684], [4.546532, 3.924325, 34.785585], [4.546532, 3.924325, 42.80277], [5.094838, 5.332937, 21.275499], [5.094838, 5.332937, 29.292684], [5.094838, 5.332937, 37.309869], [5.094838, 5.332937, 45.327054], [3.53783, 2.665081, 29.292684], [3.53783, 2.665081, 37.309869], [3.53783, 2.665081, 45.327054], [-0.0, -0.0, 23.279795], [-0.0, -0.0, 31.29698], [-0.0, -0.0, 39.314165], [2.8265, 2.8265, 23.279795], [2.8265, 2.8265, 31.29698], [2.8265, 2.8265, 39.314165], [2.8265, 2.8265, 0.0], [-0.0, -0.0, 27.288387], [-0.0, -0.0, 35.305572], [-0.0, -0.0, 43.322757], [2.8265, 2.8265, 27.288387], [2.8265, 2.8265, 35.305572], [2.8265, 2.8265, 43.322757], [2.876827, 5.392063, 25.284091], [2.876827, 5.392063, 33.301276], [2.876827, 5.392063, 41.318461], [5.563016, 2.540312, 25.284091], [5.563016, 2.540312, 33.301276], [5.563016, 2.540312, 41.318461], [2.776173, 0.260937, 21.275499], [2.776173, 0.260937, 29.292684], [2.776173, 0.260937, 37.309869], [2.776173, 0.260937, 45.327054], [0.089984, 3.112688, 29.292684], [0.089984, 3.112688, 37.309869], [0.089984, 3.112688, 45.327054]]}, "structure_after_relaxing_A": {"symbols": ["O", "O", "O", "O", "O", "O", "O", "O", "O", "O", "O", "O", "O", "O", "O", "O", "O", "O", "O", "O", "O", "O", "O", "O", "O", "O", "O", "O", "O", "O", "O", "O", "O", "Ti", "Ti", "Ti", "Ti", "Ti", "Ti", "Ti", "Ti", "Ti", "Ti", "Ti", "Ba", "Ba", "Ba", "Ca", "Ca", "Ca", "Ba", "Ba", "Ca", "Ca", "Ca", "O", "O", "O", "O", "O", "O", "O", "O", "O", "O", "O", "O", "O", "O", "O", "O", "O", "O", "O", "O", "O", "O", "O", "O", "O", "O", "O", "O", "O", "O", "O", "O", "O", "O", "O", "O", "O", "O", "O", "Sc", "Sc", "Sc", "Sc", "Sc", "Sc", "Sc", "Sc", "Sc", "Sc", "Sc", "Sc", "Sc", "La", "La", "La", "Y", "Y", "Y", "La", "La", "La", "La", "Y", "Y", "Y"], "cell": [[5.653, 0.0, 0.0], [0.0, 5.653, 0.0], [0.0, 0.0, 47.33135]], "positions": [[1.205149, 1.531837, 46.878961], [1.354818, 1.471761, 7.599291], [1.355886, 1.395519, 15.337357], [4.255209, 1.428766, 7.738907], [4.288707, 1.412951, 15.526191], [1.6189, 4.42745, 46.898656], [1.397791, 4.224234, 7.734183], [1.358809, 4.129994, 15.403193], [4.298182, 4.181239, 7.873799], [4.228857, 4.151359, 15.622032], [0.16712, 0.182515, 1.902665], [0.079468, 0.146031, 9.670681], [0.158279, -0.074783, 17.407952], [2.500469, 2.74567, 1.98332], [2.676555, 2.749471, 9.670681], [2.542404, 2.76414, 17.422772], [1.270995, 1.448364, 4.065944], [1.354818, 1.471761, 11.742072], [1.304291, 1.432229, 19.632793], [4.186111, 1.414007, 3.810778], [4.255209, 1.428766, 11.602455], [4.183993, 1.248356, 19.244128], [1.320033, 4.237121, 3.89906], [1.397791, 4.224234, 11.60718], [1.628952, 4.298861, 19.614668], [4.243556, 4.150252, 3.701026], [4.298182, 4.181239, 11.467563], [4.430974, 4.002969, 19.056874], [5.547945, 5.486667, 5.814336], [5.573532, 5.506969, 13.538954], [2.848484, 2.900619, 5.80353], [2.976445, 2.903529, 13.538954], [3.314018, 2.756835, 21.225715], [-0.033044, 0.007782, -0.05881], [0.0, 0.0, 7.736545], [0.006253, 0.136622, 15.476756], [2.8265, 2.8265, 7.736545], [2.813565, 2.931312, 15.494983], [0.105525, 0.004786, 3.867062], [0.0, 0.0, 11.604818], [-0.021669, 0.126736, 19.389115], [2.949614, 2.811629, 3.841714], [2.8265, 2.8265, 11.604818], [2.948552, 2.965898, 19.379919], [2.851632, 5.59738, 1.920408], [2.834476, 5.644747, 9.670681], [2.820942, 5.694201, 17.403033], [0.123275, 2.755903, 2.135413], [0.058653, 2.76694, 9.670681], [0.092381, 3.066559, 17.267568], [2.857797, 0.00705, 5.806851], [2.818524, 0.008253, 13.538954], [5.845114, 2.929476, 5.878828], [5.594347, 2.88606, 13.538954], [5.716739, 3.025963, 21.207277], [1.159598, 1.676746, 22.760192], [1.106468, 1.728675, 30.776993], [1.111123, 1.727934, 38.784494], [3.976399, 1.130356, 23.612734], [3.967529, 1.140489, 31.7318], [3.979445, 1.155799, 39.758346], [4.111731, 1.087581, -0.009352], [1.782849, 4.585824, 22.955551], [1.685471, 4.512511, 30.86216], [1.68513, 4.515835, 38.881112], [4.54777, 3.926958, 23.791139], [4.546532, 3.924325, 31.816967], [4.544662, 3.93353, 39.825847], [4.685887, 3.927615, 0.28238], [0.549794, 0.325416, 25.282265], [0.558162, 0.320063, 33.301276], [0.557085, 0.336819, 41.320701], [2.111628, 2.976051, 25.287846], [2.11517, 2.987919, 33.301276], [2.106217, 2.974906, 41.306919], [1.116383, 1.726898, 27.817549], [1.106468, 1.728675, 35.82556], [1.101251, 1.735571, 43.903234], [3.983401, 1.163641, 26.824057], [3.967529, 1.140489, 34.870752], [3.959844, 1.12991, 42.925251], [1.682877, 4.513526, 27.722411], [1.685471, 4.512511, 35.740393], [1.725898, 4.551879, 43.676941], [4.541933, 3.938287, 26.757649], [4.546532, 3.924325, 34.785585], [4.534865, 3.942944, 42.775319], [5.24716, 5.393894, 21.212073], [5.092763, 5.336125, 29.290343], [5.094838, 5.332937, 37.309869], [5.206128, 5.320158, 45.351299], [3.542146, 2.664872, 29.290701], [3.53783, 2.665081, 37.309869], [3.499704, 2.752587, 45.28309], [0.044474, -0.018727, 23.290531], [0.0, 0.0, 31.29698], [0.002255, 0.006973, 39.312163], [2.783686, 2.821821, 23.297506], [2.8265, 2.8265, 31.29698], [2.824667, 2.828309, 39.310683], [2.934471, 2.858461, -0.053412], [0.002142, 0.007618, 27.284621], [0.0, 0.0, 35.305572], [0.018676, -0.009213, 43.30766], [2.829099, 2.832624, 27.287148], [2.8265, 2.8265, 35.305572], [2.808112, 2.828437, 43.307906], [2.890459, 5.398795, 25.254903], [2.876827, 5.392063, 33.301276], [2.882702, 5.391003, 41.322138], [5.553462, 2.548776, 25.272904], [5.563016, 2.540312, 33.301276], [5.551043, 2.552038, 41.309936], [2.801683, 0.234762, 21.331434], [2.773245, 0.262268, 29.290332], [2.776173, 0.260937, 37.309869], [2.792949, 0.232988, 45.28909], [0.093718, 3.115114, 29.291795], [0.089984, 3.112688, 37.309869], [0.077294, 3.065805, 45.464949]]}}, "run_times": ["r²SCAN relaxation of a strained layer in the DFT code, 4 runs (20 atoms): 39 to 99 s each on 16 vCPUs (AMD EPYC, Intel Xeon).", "r²SCAN bands and permittivity of a strained layer in the DFT code, 2 runs (20 atoms): 88 to 92 s each on 16 vCPUs (AMD EPYC).", "r²SCAN, HSE06, dielectric-dependent hybrid and spin–orbit levels of a strained layer in the DFT code, 2 runs (20 atoms): 155 to 163 s each on 16 vCPUs (AMD EPYC).", "r²SCAN relaxation of the superlattice (120 atoms): 283 s on 16 vCPUs (AMD EPYC)."]}